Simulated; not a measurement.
{"formula": "Ta2NiS5", "space_group": "Cmcm", "property": "surface energy and work function", "of": {"face": "(0 2 1)", "termination": "S, with S at 1.28 Å, Ta at 1.39 Å, Ni at 1.93 Å and S at 2.51 Å beneath it as cut"}, "method": {"name": "r²SCAN+rVV10 on a slab", "program": "dft", "known_error": "In our r²SCAN tests, work functions were 0.2 eV too low on average and up to 0.7 (37 faces of 16 crystals), and five elements' mean surface energies within 21% of measurement; compounds' are untested."}, "notes": ["The surface stress is rough: in our test on one face of a metal, it went from 0.8 to 1.9 N/m with the mesh and the thickness.", "Layers, chains or molecules can stay where the learned potential left them, with forces under the limit, so the outer atoms' moves are unsure.", "The cut isn't flat, but goes round some atoms.", "The cut breaks 3.6 Ta–S (2.56 Å) bonds per nm², for the two new faces together.", "The slab is bare and stoichiometric. A learned potential (PET-OMat) chose its cut and starting positions, from which r²SCAN+rVV10 relaxed it. A reconstruction may have been missed, and no other thickness was tried.", "The values leave out spin–orbit coupling."], "caution": "The crystal's structure or ground state is in some doubt; see the notes after the results.", "structure": {"cell": {"a": 3.415, "b": 12.221, "c": 15.107}, "sites": [["Ni", "4c", 0, 0.2003, 0.25], ["Ta", "8f", 0, 0.2777, 0.6092], ["S", "4c", 0, 0.8196, 0.25], ["S", "8f", 0, 0.0862, 0.1368], ["S", "8f", 0, 0.3512, 0.0493]], "relaxed_in": "r²SCAN+rVV10", "starting_structure": "a calculated one from the Materials Project", "slab": {"atoms": 32, "thickness_A": 11.3, "surface_cell": {"a": 3.41, "b": 16.39, "gamma": 84.0}}}, "values": {"surface_energy_J_per_m2": 0.38, "work_function_eV": 5.49, "tensile_surface_stress_averaged_over_directions_N_per_m": 0.4, "outer_atoms_move_out_from_slab_middle_A": {"S": -0.18}}, "ground_state": {"method": "r²SCAN+rVV10", "program": "dft", "energy_above_hull_meV_per_atom": 1, "magnetic_order": "none"}, "notes_on_the_results": {"notes": ["The remaining notes are on the crystal's structure and ground state.", "The ground state's bands, in r²SCAN+rVV10, touch or overlap only slightly, and that functional can close a real gap."]}, "run_times": {"this_property": ["The learned potential PET-OMat, first guess at the structure, which DFT may not use (16 atoms): 13 s on 4 vCPUs (AMD EPYC).", "The learned potential PET-OMat, screening and relaxations of candidate slabs, 3 runs (at most 112 atoms): from 84 s (1 face) to 6.2 min (13 faces) on 16 vCPUs (AMD EPYC), summing to 9.6 min.", "r²SCAN+rVV10 relaxation in a fixed cell, 2 runs (32 atoms, 33 k-points, cell with vacuum): 28 s (4 steps) and 76 s (6 steps) on 16 vCPUs (AMD EPYC).", "r²SCAN+rVV10 single point, 2 runs (32 atoms, 64 k-points, cell with vacuum): 35 to 65 s each on 16 vCPUs (AMD EPYC).", "r²SCAN+rVV10 single point (16 atoms, 704 k-points): 2.0 min on 4 vCPUs (Intel Xeon 6975P-C).", "r²SCAN+rVV10 single point, 3 runs: from 30 s (16 atoms, 704 k-points) to 2.0 min (64 atoms, 32 k-points, cell with vacuum) on 16 vCPUs, summing to 3.4 min.", "r²SCAN+rVV10 relaxation in a fixed cell (64 atoms, 22 k-points, cell with vacuum, 5 steps): 7 s on one H100 GPU.", "Together these used 4.5 vCPU-hours and 7 s of an H100.", "These runs were for 3 cuts of its faces together."]}}